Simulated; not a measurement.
{"formula": "BiNiSe", "space_group": "P2_13", "property": "optical response and colour of a metal", "method": {"name": "r²SCAN", "program": "dft", "known_error": "In our tests on 21 metals, its reflectance near 633 nm missed the measured one by 4 percentage points in the median, but by 19 to 28 in copper, TiN and AuAl₂, and in an earlier test by 38 in VN."}, "notes": ["The spectrum is that of independent particles, without local fields or spin–orbit coupling. The free electrons' damping isn't calculated, but taken as 0.1 eV. The transitions between bands are smeared by 0.1 eV, and their lifetimes, which would smooth peaks and dips, are left out.", "A reflectance is a flat surface's at normal incidence, and the colour is that of its mirror reflection in daylight. They and ε are means over polarisations. The film is free-standing and has that mean ε, and the sunlight is AM1.5G. The sphere is far smaller than the wavelength, and a value for a range is a mean over photon energy. The dip is the lowest clear local minimum from 390 to 750 nm, and its place is only rough.", "The lowest plasmon is taken as the first energy at which ε₁ rises through zero with an ε₂ under 2, or under 5 if that zero is sharp. The strongest peak of energy loss can lie far higher."], "structure": {"cell": {"a": 6.219}, "sites": [["Bi", "4a", 0.1149, 0.1149, 0.1149], ["Ni", "4a", 0.7676, 0.7676, 0.7676], ["Se", "4a", 0.3746, 0.3746, 0.3746]], "relaxed_in": "r²SCAN", "starting_structure": "a calculated one from the Materials Project"}, "values": {"unscreened_plasma_energy_of_free_electrons_eV": 2.74, "lowest_plasmon_eV": 5.77, "interband_onset_eV": null, "reflectance_percent": {"450 nm": 56, "550 nm": 52, "633 nm": 51, "650 nm": 51}, "permittivity_at_633_nm": {"ε1": 5.4, "ε2": 21}, "dip_in_reflectance": {"wavelength_nm": 630, "reflectance_percent": 51}, "interband_ε2": {"0.5 eV": 69, "0.75 eV": 23, "1 eV": 22, "1.25 eV": 36, "1.5 eV": 27, "2 eV": 21, "3 eV": 17, "5 eV": 7.6}, "colour_CIELAB": {"L*": 77, "a*": 0, "b*": -3, "C*": 3}, "sunlight_absorbed_by_an_opaque_piece_percent": 45, "daylight_through_a_10_nm_film_percent": 20, "absorption_of_a_small_sphere_in_water_um2_per_um3": {"400 to 700 nm": 12, "700 to 1350 nm": 4.3}, "mean_interband_ε2_from_800_to_2500_nm": 31}, "ground_state": {"method": "r²SCAN", "program": "dft", "energy_above_hull_meV_per_atom": 15, "magnetic_order": "none"}, "notes_on_the_results": {"notes": ["The mean ε₁ first rises through zero at 0.81 eV, but with an ε₂ of 20 that is too damped to count as a plasmon. The lowest zero that is sharp, or has little loss, is the plasmon at 5.77 eV.", "Up to 8 eV, the mean ε₂ of the transitions between bands has local peaks of 37 at 1.3 eV and 6.8 at 6.1 eV. It is already over 1 at 0.3 eV, the lowest energy that is looked at, so no onset is given. A clear window, in which it stays under 1 just above the plasmon, is looked for only where the plasmon lies under 5 eV.", "The absorption of a small sphere of it in water has no strong, clear peak between 0.5 and 5 eV, but rises to 70 μm² per μm³ by 5 eV. The sphere's plasmon needs ε₁ near −3.5 and a small ε₂."]}, "run_times": {"this_property": ["r²SCAN single point with independent-particle optics (12 atoms, 250 k-points, 90 empty bands): 23 min on 4 vCPUs (AMD EPYC)."]}}